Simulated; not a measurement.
{"formula": "Mg5MnSe6", "space_group": "C2/m", "property": "lattice thermal conductivity", "of": {"temperature_K": 600}, "method": {"name": "the phonons' Boltzmann equation with three-phonon, four-phonon and isotope scattering but none by spins, and wave-like tunnelling between branches, on forces from r²SCAN", "program": "The DFT code, phono3py 4.13 and FourPhonon 1.3, with our own scripts for the force constants", "known_error": "In our tests near 300 K, some in PBEsol, crystals that were too anharmonic for this method or had imaginary modes came out at 0.3 to 4 times the measured value."}, "notes": ["The crystal is taken as perfectly ordered, and any mixing of its elements on one kind of site, as in a solid solution, would usually lower the conductivity, and greatly if their masses differ widely.", "An element's sites are numbered in the order in which the structure lists them.", "Wavevectors q are in the reciprocal axes of the conventional cell.", "The remaining notes are on the crystal's structure and ground state.", "r²SCAN can choose the wrong magnetic order, or give one to a crystal that really has none."], "caution": "Some of these results are doubtful; see the notes after them.", "values": {"conductivity_W_per_m_K": null}, "structure": {"cell": {"a": 6.698, "b": 11.601, "c": 6.698, "beta": 109.46}, "sites": [["Mg", "2a", 0, 0, 0], ["Mg", "4g", 0, 0.3337, 0], ["Mg", "4h", 0, 0.1668, 0.5], ["Mn", "2d", 0, 0.5, 0.5], ["Se", "4i", 0.2504, 0, 0.7493], ["Se", "8j", 0.2495, 0.3336, 0.7495]], "relaxed_in": "r²SCAN", "starting_structure": "a calculated one from the Alexandria database"}, "ground_state": {"method": "r²SCAN", "program": "dft", "energy_above_hull_meV_per_atom": 20, "magnetic_order": "antiferromagnetic"}, "notes_on_the_results": {"notes": ["The conductivity isn't settled, since at 600 K the calculated widths of its phonons are on average 8.5% of their frequencies, and we trust this perturbation theory only up to 8%. Without four-phonon scattering, whose calculated rates are unsure once they are so high, the mean width would be 4.9%. The fitted force constants give no imaginary phonon.", "The solution itself came to 2.33 W/(m K), as a mean over directions. That and the figures below may be far off, and count as no values. In our tests, crystals that were too anharmonic mostly came out at 0.4 to 0.9 times their measured conductivities, but CuI at 4 times. The force constants were fitted to the forces in 58 randomly displaced supercells, with Born charges found by perturbation theory with PBEsol+U, on the crystal as relaxed in that, with a U of 3.9 eV on Mn.", "By direction, the solution came to 2.33 W/(m K) along a, 2.43 along b and 2.37 along c, and its principal values are 2.09, 2.43 and 2.48. The lowest lies 33° from the normal to b and c.", "The forces are those of the antiferromagnetic state that was calculated, at 0 K. Its spins then have less symmetry than the crystal, so the fit averages the force constants over their domains, and misses the harmonic forces by 1.0%. Heat that the spins carry is left out, and so is their scattering of phonons. That scattering would lower the lattice's part, above all where the spins are disordered. In our test at 300 K, MnF₂, MnO and MnTe, and NiO and Fe₂O₃ with a U, came out at 0.7 to 1.4 times their measured conductivities, but Cr₂O₃ at 3.4 times.", "The heat capacity is 2.00 MJ/(m³ K). In displacements as large as classical thermal motion's, the cubic forces are 30% of the harmonic ones. The strongest bonds set that figure, which says little of a loosely held atom. Over all the modes, most of which carry little heat, the phonons' widths are on average 8.5% of their frequencies, and would be 4.9% without four-phonon scattering. Four-phonon collisions make 24% of the scattering of those that carry the heat.", "Half of the heat is carried by phonons below 45 cm⁻¹, and nine tenths below 130, in a spectrum that reaches 317. Half is carried by free paths of over 21 nm, in modes that hold 0.33% of the heat capacity. Half is carried by phonons that are faster than 3.0 km/s, and half by those that live longer than 7.1 ps. These medians follow whichever modes still carry the heat, so more scattering can raise them.", "By frequency, in steps of 20 cm⁻¹ from zero, the shares of the heat are 12, 33, 14, 15, 8, 6, 4, 3, 1 and 0%, with 5% above 200. By branch, counted from the lowest at each wavevector, the first 6 carry 21, 38, 20, 2, 1 and 1%, and the other 30 together 18%.", "These are the 8 modes with the largest shares of the heat on this mesh of 810 wavevectors, each with its number of equivalent wavevectors, its frequency, speed and lifetime, and their joint share: branch 2 at q = (0, 1/5, 0), ×2, 18 cm⁻¹, 3.2 km/s, 260 ps, 10.9%; branch 1 at q = (1/9, 0, −1/9), ×2, 21 cm⁻¹, 3.0 km/s, 160 ps, 5.9%; branch 2 at q = (1/9, 0, −1/9), ×2, 22 cm⁻¹, 3.1 km/s, 140 ps, 5.6%; branch 3 at q = (0, 0, 1/9), ×2, 32 cm⁻¹, 5.3 km/s, 28 ps, 3.1%; branch 3 at q = (1/9, 0, 0), ×2, 32 cm⁻¹, 5.3 km/s, 27 ps, 3.0%; branch 2 at q = (1/9, 0, 1/9), ×2, 30 cm⁻¹, 3.1 km/s, 100 ps, 2.9%; branch 2 at q = (1/9, 1/5, 1/9), ×4, 35 cm⁻¹, 2.9 km/s, 37 ps, 1.8%; branch 2 at q = (0, 2/5, 0), ×2, 36 cm⁻¹, 3.0 km/s, 64 ps, 1.7%. The modes nearest Γ also stand for the longer waves that the mesh misses, so their shares, and those of the lowest frequencies, depend on the mesh. The four-phonon rates are sampled at random, so the lifetime and share of a mode that is scattered mostly that way can be far off.", "It would be 32% higher without four-phonon scattering, the same with one isotope of each element, and 1% higher by relaxation times. Tunnelling between modes gives 20% of it, or 0.47 W/(m K), which is left out of the shares of the heat above. Our own correction for the longest sound waves, which phono3py's mesh samples poorly, gives 13% of the conductivity. In grains of 100 nm, whose walls scatter every phonon, it is 1.64 W/(m K), or 70% as much. That includes 0.47 W/(m K) of tunnelling, which was calculated again with the walls' scattering added to the modes' widths. Of the heat in those grains, tunnelling aside, half is carried below 70 cm⁻¹ and nine tenths below 155, and the lowest three branches carry 65%. With tunnelling, the conductivity within such a grain is 1.65 W/(m K) along a, 1.60 along b and 1.66 along c. Tunnelling isn't calculated again for the mean values without four-phonon scattering and with one isotope of each element, but is held at 0.47 W/(m K).", "By the fitted force constants, the lowest optical mode at Γ is 101 cm⁻¹, moving the atoms mostly along b, with 99% of its kinetic energy on Se (71% on Se2 and 29% on Se1); and the lowest mode of the waves that double the cell, at q = (0, 0, 1/2), is 72 cm⁻¹, moving the atoms mostly along b, with 73% of its kinetic energy on Se (50% on Se2 and 23% on Se1) and 19% on Mn. A mode can be low because its atoms are heavy, so these shares needn't show which atom is held most loosely.", "At 600 K its phonons are strongly damped. Heat then also shifts their frequencies, which is left out, and can change the value by a third or more. This cell is nearly made up of copies of a smaller one, whose branches it folds together, so tunnelling's share isn't settled. In our test, on structures that a learned potential relaxed and with its forces, practically pure MgO, Si and AlN in cells of 16 to 64 atoms got 11 to 25% less conductivity than in their own cells, and up to 22% of it counted as tunnelling, against under 1%.", "A separate calculation of its harmonic spectrum, by frozen waves, found no imaginary mode at its own wavevectors.", "The remaining notes are on the crystal's structure and ground state.", "Without a U, the gap in r²SCAN of a compound with moments on an open d shell can be several times too narrow."]}, "run_times": {"this_property": ["Drawing of randomly displaced supercells: 2 s on 4 vCPUs (AMD EPYC).", "r²SCAN single point, 62 runs (spin-polarised): from 23 s (72 atoms, 4 k-points) to 2.0 min (120 atoms, 6 k-points) on 16 vCPUs, summing to 64 min.", "PBEsol+U single point, 2 runs (24 atoms, spin-polarised): 9 s (24 k-points) and 24 s (96 k-points) on 16 vCPUs (AMD EPYC).", "PBEsol+U relaxation (24 atoms, 24 k-points, spin-polarised, 5 steps): 16 s on 16 vCPUs (AMD EPYC).", "PBEsol+U single point with band energies, 3 runs (24 atoms, 96 k-points, spin-polarised): from 25 s (bands at 30 k-points) to 64 s (bands at 103 k-points) on 16 vCPUs (AMD EPYC), summing to 2.2 min.", "PBEsol+U DFPT permittivity and Born charges with their ground state (24 atoms, 32 k-points, further k-points of its own for the field's response, spin-polarised): 3.8 min on 16 vCPUs (AMD EPYC).", "phono3py and FourPhonon, phonon Boltzmann transport with three-phonon scattering and randomly sampled four-phonon processes, after a fit of force constants to given forces (12 atoms, 810 three-phonon q-points): 5.7 min on 16 vCPUs (Intel Xeon).", "Together these used 20 vCPU-hours."]}}